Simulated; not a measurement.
{"material": "amorphous Sr₀.₉Si₀.₁O₀.₉₄N₀.₁ on monolayer WS₂", "family": "amorphous insulators on monolayer channels", "design": {"channel": "WS2", "host": "Sr", "guest": "Si", "share": 0.1, "nitrogen": 0.1}, "what": "one periodic stack of amorphous Sr₀.₉Si₀.₁O₀.₉₄N₀.₁ and monolayer WS₂, with two interfaces", "formula": "Sr49W12H8N6O56S24Si6", "method": "A stack is periodic, with one perfect trigonal prismatic sheet of 12 formula units between the two faces of a film of the insulator. The film was melted and quenched alone by the learned potential PET-MAD, with every mass set to 25 u, and four hydrogens on each face, which extra anions balance (two H₂O in an oxide). Restraints kept it within 21 Å, the anions apart, and each hydrogen on an anion near its face. That potential, with D3's dispersion, laid the sheet on the film and set the stack's height. Then r²SCAN+rVV10 relaxed its atoms for up to about eight steps at Γ, and r²SCAN at one other k-point lined up the sheet and the film's middle by the potentials at their atoms. The insulator's edges are medians over 5 cells of the glass alone, which PET-MAD quenched and r²SCAN relaxed. They are from PBE0 with 1/ε∞ of exact exchange, in one snapshot of PET-MAD's zero-point and 300 K vibrations. The sheet is cut from the 2H crystal, as r²SCAN+rVV10 relaxes that. Its edges are the free sheet's in HSE06, each moved as spin–orbit coupling moves r²SCAN's. The code is our DFT code, but for the crystal, the spin–orbit shifts and the glass's ε∞, which are VASP's.", "check_against_measurements": {"summary": "This method failed its check, against 20 barriers for holes by photoemission on MoS₂ and WS₂ of one or more layers. A change of insulator was 1.31 eV off (root mean square), where 0.5 was allowed and predicting no change gives 1.28. The values were 1.0 eV off, and the worst, one each of TiO₂ and ZnO, 2.5 eV. Three changes of channel on silica were 0.95 eV off, against 0.57. Six conduction edges by internal photoemission were from 0.4 eV too low to 1.4 eV too high. These figures are from before hydrogen was tethered to the anions in the melt. The channel's gap, which the barrier for electrons subtracts, is unchecked, as are the density, the permittivity and the bonds.", "properties": {}}, "caveats": ["The barriers rest on the dipoles of the film's faces, which the potential and the assumed amount of hydrogen set, and the standard errors leave that out. The potential feels no long-range field, and nothing keeps a film unpolarised. So a stack's barriers are for the film's middle, between faces whose own can differ by 2 eV. An insulator that is grown on a sheet may meet it quite differently, and its screening of the sheet's gap isn't included.", "A stack has a gap if r²SCAN gives it over 0.3 eV at its one k-point. The others are averaged in, and the mean is unsound if they are the majority.", "By our own rule, a cell is partly crystallised if its cations' strongest Bragg peak is over half a perfect crystal's. Glassy ones have 0.15 to 0.4 of it, and some lie between.", "The hybrid's gaps of these glasses can miss those of real films by about 2 eV either way. Silica's is 9.9 eV against a measured 8.9 (Afanas'ev and Stesmans, 2000).", "The quick quench leaves defects in some films, such as molecules of water, or silicon with under four anions."], "this_stack": {"electron_barrier_ev": null, "hole_barrier_ev": null, "r2scan_gap_at_one_k_point_ev": 0.015}, "mean_of_all_stacks": {"electron_barrier_ev": null, "hole_barrier_ev": null, "percent_with_a_gap": 12.5}, "partly_crystallised": false, "strongest_bragg_peak_of_the_cations": 0.417, "closest_pair_across_without_hydrogen": {"atoms": "S–O", "angstrom": 2.99}, "hydrogens_on_no_anion": 0, "oxygens_with_two_or_more_hydrogens": 0, "silicons_with_under_four_anions": 0, "quench_ps": 13.8, "structure_from_learned_potential": {"lattice_angstrom": [[10.97, 0.0, 0.0], [-5.485, 9.5, 0.0], [0.0, 0.0, 27.615]], "sites_fractional": [["W", 0.1603, 0.6733, 0.0481], ["S", 0.8252, 0.34, 0.9908], ["S", 0.8266, 0.3413, 0.1022], ["W", 0.3255, 0.005, 0.0488], ["S", 0.9956, 0.6749, 0.9909], ["S", 0.994, 0.6739, 0.1047], ["W", 0.1614, 0.1741, 0.0476], ["S", 0.8275, 0.839, 0.9912], ["S", 0.8286, 0.843, 0.1049], ["W", 0.328, 0.5066, 0.0486], ["S", 0.9948, 0.1742, 0.9902], ["S", 0.993, 0.1747, 0.1025], ["W", 0.4951, 0.8407, 0.0484], ["S", 0.1627, 0.5079, 0.9914], ["S", 0.1589, 0.5052, 0.1044], ["W", 0.4935, 0.3411, 0.0485], ["S", 0.1617, 0.0069, 0.9917], ["S", 0.1597, 0.0077, 0.1049], ["W", 0.6615, 0.6749, 0.0491], ["S", 0.3281, 0.3406, 0.9914], ["S", 0.3266, 0.3395, 0.105], ["W", 0.8266, 0.0065, 0.0468], ["S", 0.4955, 0.6743, 0.9925], ["S", 0.4938, 0.6739, 0.1056], ["W", 0.6602, 0.1716, 0.0476], ["S", 0.3278, 0.8401, 0.9917], ["S", 0.3272, 0.8391, 0.1051], ["W", 0.8284, 0.5093, 0.0474], ["S", 0.4915, 0.1714, 0.993], ["S", 0.4943, 0.1733, 0.1039], ["W", 0.9944, 0.8403, 0.0481], ["S", 0.6603, 0.5083, 0.9925], ["S", 0.6619, 0.5072, 0.105], ["W", 0.994, 0.341, 0.0466], ["S", 0.6595, 0.0062, 0.9905], ["S", 0.6625, 0.0075, 0.1041], ["O", 0.2993, 0.9722, 0.2174], ["O", 0.9621, 0.1893, 0.3697], ["Sr", 0.7244, 0.8082, 0.6148], ["O", 0.1779, 0.683, 0.5622], ["O", 0.5618, 0.6189, 0.4715], ["Sr", 0.1319, 0.9058, 0.2859], ["O", 0.0529, 0.7603, 0.7628], ["Sr", 0.0723, 0.6903, 0.3906], ["Sr", 0.5084, 0.2399, 0.2129], ["Sr", 0.4397, 0.809, 0.8708], ["O", 0.8535, 0.0015, 0.5526], ["Sr", 0.3315, 0.3434, 0.4593], ["Sr", 0.0586, 0.026, 0.4144], ["O", 0.5615, 0.9112, 0.2735], ["Sr", 0.4283, 0.0868, 0.4489], ["Sr", 0.6187, 0.5677, 0.8833], ["Sr", 0.5058, 0.8052, 0.4598], ["O", 0.4672, 0.6711, 0.6222], ["O", 0.3878, 0.5573, 0.8889], ["O", 0.3371, 0.2884, 0.2686], ["O", 0.8387, 0.6052, 0.8514], ["Sr", 0.7226, 0.471, 0.6636], ["Sr", 0.0865, 0.2014, 0.2947], ["Sr", 0.9171, 0.5633, 0.5628], ["Sr", 0.4274, 0.9339, 0.3493], ["O", 0.5359, 0.3226, 0.4816], ["Sr", 0.7475, 0.969, 0.3532], ["Sr", 0.802, 0.2947, 0.3447], ["Si", 0.65, 0.0826, 0.2612], ["Sr", 0.1612, 0.5343, 0.6309], ["O", 0.7949, 0.4223, 0.2246], ["O", 0.9303, 0.77, 0.2249], ["O", 0.8951, 0.8848, 0.3134], ["O", 0.0378, 0.4495, 0.3986], ["N", 0.8272, 0.9213, 0.7735], ["Sr", 0.8435, 0.1731, 0.6117], ["O", 0.8009, 0.9113, 0.434], ["N", 0.9086, 0.2901, 0.7756], ["O", 0.6476, 0.2197, 0.6421], ["Sr", 0.3276, 0.4876, 0.8017], ["O", 0.2656, 0.4217, 0.5325], ["Sr", 0.3527, 0.4196, 0.6498], ["Si", 0.6772, 0.8816, 0.8042], ["O", 0.0672, 0.0478, 0.8831], ["O", 0.2223, 0.745, 0.3079], ["Sr", 0.9542, 0.1788, 0.8495], ["N", 0.7706, 0.9912, 0.6785], ["O", 0.2032, 0.0796, 0.4865], ["Sr", 0.1855, 0.8491, 0.5031], ["O", 0.7043, 0.4021, 0.7516], ["O", 0.5556, 0.4965, 0.2255], ["O", 0.1728, 0.2279, 0.8023], ["Sr", 0.3241, 0.8961, 0.7737], ["N", 0.8213, 0.1464, 0.2771], ["Sr", 0.7598, 0.5824, 0.2796], ["O", 0.6489, 0.1298, 0.4077], ["O", 0.5858, 0.7073, 0.811], ["O", 0.0277, 0.9997, 0.7059], ["Sr", 0.0827, 0.6916, 0.8642], ["Sr", 0.1263, 0.5052, 0.4954], ["Sr", 0.8115, 0.7858, 0.5016], ["Sr", 0.4682, 0.7512, 0.7075], ["Sr", 0.4091, 0.8439, 0.5934], ["Sr", 0.6969, 0.146, 0.7297], ["O", 0.2805, 0.773, 0.4382], ["O", 0.4968, 0.9917, 0.5223], ["O", 0.7038, 0.9572, 0.8569], ["Sr", 0.061, 0.8024, 0.6791], ["Sr", 0.7744, 0.6534, 0.7757], ["Sr", 0.33, 0.1751, 0.8621], ["Sr", 0.141, 0.1782, 0.5594], ["O", 0.3288, 0.8735, 0.6756], ["N", 0.264, 0.04, 0.367], ["O", 0.2533, 0.6681, 0.8104], ["N", 0.9493, 0.674, 0.4749], ["O", 0.5222, 0.7733, 0.3764], ["O", 0.4607, 0.1606, 0.7606], ["Sr", 0.5749, 0.2239, 0.5562], ["O", 0.57, 0.321, 0.8943], ["O", 0.0625, 0.2684, 0.4573], ["O", 0.6384, 0.11, 0.2039], ["O", 0.3276, 0.5299, 0.2554], ["Sr", 0.8036, 0.9048, 0.2348], ["Sr", 0.3213, 0.5936, 0.3413], ["O", 0.5106, 0.5204, 0.3172], ["Sr", 0.5074, 0.496, 0.5468], ["Si", 0.8513, 0.9217, 0.7115], ["O", 0.7604, 0.492, 0.3625], ["O", 0.2567, 0.5118, 0.7129], ["O", 0.8006, 0.7546, 0.6922], ["Sr", 0.0665, 0.973, 0.7981], ["O", 0.5105, 0.4028, 0.8073], ["O", 0.2284, 0.3648, 0.3807], ["O", 0.0902, 0.29, 0.6321], ["Si", 0.5321, 0.3324, 0.759], ["Sr", 0.6649, 0.6596, 0.3908], ["O", 0.9828, 0.411, 0.882], ["O", 0.3868, 0.2549, 0.5989], ["O", 0.5729, 0.1582, 0.2929], ["Sr", 0.3431, 0.7654, 0.2305], ["Sr", 0.4097, 0.1319, 0.6684], ["O", 0.0151, 0.1215, 0.2118], ["Sr", 0.4542, 0.2687, 0.3396], ["Sr", 0.0681, 0.2378, 0.7233], ["Si", 0.4301, 0.4632, 0.2634], ["O", 0.7341, 0.6046, 0.5854], ["Sr", 0.0572, 0.5387, 0.7497], ["Sr", 0.8079, 0.1165, 0.4806], ["O", 0.5648, 0.9192, 0.776], ["O", 0.2832, 0.9358, 0.8541], ["Sr", 0.8919, 0.2696, 0.199], ["Si", 0.0721, 0.3209, 0.4017], ["Sr", 0.7675, 0.4244, 0.4497], ["O", 0.4795, 0.3716, 0.7087], ["O", 0.8427, 0.3331, 0.5272], ["O", 0.9697, 0.5576, 0.6585], ["Sr", 0.7663, 0.362, 0.8394], ["H", 0.0802, 0.1219, 0.1883], ["H", 0.8164, 0.4907, 0.1992], ["H", 0.9492, 0.747, 0.1932], ["H", 0.2511, 0.9603, 0.1871], ["H", 0.0278, 0.9864, 0.9105], ["H", 0.3166, 0.508, 0.913], ["H", 0.5801, 0.2881, 0.9254], ["H", 0.99, 0.4139, 0.9168]]}, "structure_after_r2scan": {"lattice_angstrom": [[10.97, 0.0, 0.0], [-5.485, 9.5, 0.0], [0.0, 0.0, 27.615]], "sites_fractional": [["W", 0.1318, 0.6492, 0.0501], ["S", 0.7962, 0.317, 0.9931], ["S", 0.7958, 0.3167, 0.1039], ["W", 0.2981, 0.9815, 0.0505], ["S", 0.969, 0.6512, 0.992], ["S", 0.9674, 0.6489, 0.108], ["W", 0.1344, 0.1515, 0.0497], ["S", 0.7979, 0.8138, 0.9928], ["S", 0.7993, 0.8189, 0.1079], ["W", 0.3031, 0.4814, 0.0508], ["S", 0.9662, 0.1491, 0.9926], ["S", 0.9641, 0.1492, 0.1047], ["W", 0.4687, 0.8171, 0.0504], ["S", 0.1369, 0.4845, 0.9937], ["S", 0.1321, 0.4813, 0.1066], ["W", 0.4645, 0.32, 0.0503], ["S", 0.1308, 0.9805, 0.9942], ["S", 0.1305, 0.982, 0.1068], ["W", 0.6333, 0.6512, 0.0517], ["S", 0.2992, 0.316, 0.9925], ["S", 0.2984, 0.3145, 0.1081], ["W", 0.7955, 0.98, 0.049], ["S", 0.4683, 0.6508, 0.9943], ["S", 0.4662, 0.651, 0.1086], ["W", 0.632, 0.1402, 0.0492], ["S", 0.2994, 0.8157, 0.9936], ["S", 0.2989, 0.8149, 0.1071], ["W", 0.8016, 0.4906, 0.0495], ["S", 0.4645, 0.1488, 0.9946], ["S", 0.468, 0.1499, 0.1054], ["W", 0.9623, 0.8108, 0.0505], ["S", 0.632, 0.4863, 0.9943], ["S", 0.6338, 0.4834, 0.1075], ["W", 0.9654, 0.3168, 0.0486], ["S", 0.631, 0.9778, 0.9911], ["S", 0.6336, 0.9799, 0.1076], ["O", 0.3047, 0.9836, 0.2173], ["O", 0.9766, 0.204, 0.3653], ["Sr", 0.7325, 0.811, 0.6147], ["O", 0.1902, 0.6886, 0.5598], ["O", 0.5688, 0.6254, 0.4686], ["Sr", 0.1343, 0.9201, 0.2856], ["O", 0.0603, 0.7629, 0.7648], ["Sr", 0.0766, 0.6937, 0.3895], ["Sr", 0.5211, 0.254, 0.2122], ["Sr", 0.4458, 0.81, 0.8684], ["O", 0.8613, 0.004, 0.5526], ["Sr", 0.3407, 0.3509, 0.4555], ["Sr", 0.0632, 0.0363, 0.4153], ["O", 0.5599, 0.9171, 0.2698], ["Sr", 0.4385, 0.0966, 0.4487], ["Sr", 0.6226, 0.5691, 0.8835], ["Sr", 0.5093, 0.8102, 0.4574], ["O", 0.4737, 0.6783, 0.6216], ["O", 0.3901, 0.5563, 0.8886], ["O", 0.3592, 0.3027, 0.2658], ["O", 0.8415, 0.6063, 0.8521], ["Sr", 0.7321, 0.4737, 0.6637], ["Sr", 0.1187, 0.24, 0.2933], ["Sr", 0.9275, 0.5746, 0.5621], ["Sr", 0.4333, 0.9499, 0.3488], ["O", 0.5466, 0.3305, 0.4831], ["Sr", 0.7575, 0.9837, 0.3532], ["Sr", 0.8115, 0.3062, 0.3406], ["Si", 0.6544, 0.0885, 0.2585], ["Sr", 0.1742, 0.5445, 0.6305], ["O", 0.8175, 0.4371, 0.2283], ["O", 0.9425, 0.7859, 0.2233], ["O", 0.8698, 0.8504, 0.3165], ["O", 0.0238, 0.4481, 0.4037], ["N", 0.8351, 0.9267, 0.7733], ["Sr", 0.8556, 0.1786, 0.6111], ["O", 0.806, 0.9246, 0.4343], ["N", 0.9178, 0.2973, 0.7755], ["O", 0.6542, 0.2211, 0.6429], ["Sr", 0.3377, 0.4905, 0.7995], ["O", 0.2745, 0.419, 0.5297], ["Sr", 0.3642, 0.4248, 0.6479], ["Si", 0.6856, 0.8861, 0.8043], ["O", 0.083, 0.0605, 0.8836], ["O", 0.2238, 0.7569, 0.3075], ["Sr", 0.9633, 0.1846, 0.8491], ["N", 0.7841, 0.9988, 0.6777], ["O", 0.2147, 0.085, 0.4844], ["Sr", 0.1927, 0.8533, 0.5005], ["O", 0.7136, 0.4056, 0.7519], ["O", 0.5686, 0.5224, 0.2232], ["O", 0.1808, 0.2335, 0.8006], ["Sr", 0.3325, 0.9001, 0.7729], ["N", 0.8244, 0.1469, 0.275], ["Sr", 0.7711, 0.601, 0.2797], ["O", 0.655, 0.145, 0.4039], ["O", 0.595, 0.7118, 0.8121], ["O", 0.0374, 0.0035, 0.7067], ["Sr", 0.0882, 0.6927, 0.8601], ["Sr", 0.1211, 0.4908, 0.4988], ["Sr", 0.8142, 0.792, 0.4998], ["Sr", 0.4774, 0.7546, 0.7068], ["Sr", 0.4206, 0.8539, 0.5918], ["Sr", 0.7045, 0.1448, 0.7288], ["O", 0.2956, 0.8065, 0.4313], ["O", 0.5196, 0.0031, 0.5199], ["O", 0.7122, 0.9636, 0.8567], ["Sr", 0.0685, 0.807, 0.6802], ["Sr", 0.7803, 0.6568, 0.7758], ["Sr", 0.3417, 0.1791, 0.8598], ["Sr", 0.1529, 0.1803, 0.5582], ["O", 0.3353, 0.8757, 0.6756], ["N", 0.2723, 0.0694, 0.364], ["O", 0.2623, 0.6701, 0.8086], ["N", 0.9561, 0.6828, 0.4733], ["O", 0.5333, 0.7923, 0.3745], ["O", 0.4688, 0.1644, 0.7613], ["Sr", 0.5885, 0.2324, 0.5567], ["O", 0.5748, 0.321, 0.8971], ["O", 0.0643, 0.2642, 0.4553], ["O", 0.648, 0.1238, 0.2012], ["O", 0.3234, 0.5274, 0.2547], ["Sr", 0.8062, 0.9107, 0.2373], ["Sr", 0.3379, 0.6136, 0.3388], ["O", 0.5167, 0.5346, 0.3155], ["Sr", 0.5171, 0.4973, 0.5432], ["Si", 0.8603, 0.9264, 0.7113], ["O", 0.7509, 0.4893, 0.3611], ["O", 0.266, 0.5158, 0.7118], ["O", 0.8089, 0.7587, 0.6925], ["Sr", 0.0732, 0.9783, 0.7982], ["O", 0.5208, 0.4056, 0.8081], ["O", 0.2353, 0.3954, 0.3819], ["O", 0.1034, 0.2994, 0.6304], ["Si", 0.5416, 0.3363, 0.7589], ["Sr", 0.6793, 0.676, 0.3867], ["O", 0.984, 0.4125, 0.8834], ["O", 0.3943, 0.2547, 0.5987], ["O", 0.5802, 0.1671, 0.29], ["Sr", 0.3397, 0.7737, 0.2303], ["Sr", 0.4162, 0.136, 0.6688], ["O", 0.03, 0.1246, 0.2159], ["Sr", 0.4811, 0.292, 0.3384], ["Sr", 0.077, 0.2416, 0.721], ["Si", 0.4411, 0.4773, 0.2613], ["O", 0.7369, 0.6022, 0.5857], ["Sr", 0.0687, 0.5442, 0.7478], ["Sr", 0.8064, 0.1187, 0.4821], ["O", 0.5713, 0.9207, 0.7759], ["O", 0.291, 0.9367, 0.8542], ["Sr", 0.9022, 0.2774, 0.1999], ["Si", 0.0741, 0.3303, 0.4017], ["Sr", 0.776, 0.4305, 0.4475], ["O", 0.4877, 0.3762, 0.7091], ["O", 0.8585, 0.3424, 0.5289], ["O", 0.9803, 0.5653, 0.6574], ["Sr", 0.7679, 0.363, 0.8397], ["H", 0.0962, 0.1225, 0.1935], ["H", 0.85, 0.5118, 0.2046], ["H", 0.9652, 0.7708, 0.191], ["H", 0.2514, 0.9743, 0.1884], ["H", 0.047, 0.9953, 0.9102], ["H", 0.3089, 0.5049, 0.9089], ["H", 0.5858, 0.2849, 0.9275], ["H", 0.9849, 0.4161, 0.9183]]}, "definitions": "The barrier for holes is the channel's valence edge less the insulator's, and that for electrons is the insulator's conduction edge less the channel's. By our own rule, the glass's valence edge passes over one filled level for every 20 anions, which in oxides usually puts it 0.2 to 0.7 eV under the highest, and with nitrogen can put it further. Its conduction edge passes over up to as many empty levels that are spread over fewer than ten atoms.", "notes_on_the_results": {"why_null": "Most of this design's stacks have no gap, so charge can cross their interfaces and pin the line-up. The mean barriers are left null, as are those of each stack with no gap."}, "run_times": ["r²SCAN and HSE06 on the channel in our DFT code, 2 runs (3 to 12 atoms): 22 to 28 s each on 16 vCPUs (AMD EPYC, Intel Xeon).", "melt, quench and vibrations of the glass with PET-MAD, 6 runs (102 atoms): 2,215 to 2,663 s each on 4 vCPUs (AMD EPYC).", "r²SCAN relaxation of the glass in our DFT code, 5 runs (102 atoms): 178 to 888 s each on 16 vCPUs (AMD EPYC, Intel Xeon).", "levels of the glass in our DFT code, once with HSE06 and twice with dielectric-dependent PBE0, 5 runs (102 atoms): 378 to 586 s each on 16 vCPUs (AMD EPYC, Intel Xeon).", "r²SCAN relaxation of the glass in our DFT code, with no result: 641 s on 16 vCPUs (AMD EPYC).", "melt and quench of the film with PET-MAD, 16 runs (125 atoms): 1,751 to 2,594 s each on 4 vCPUs (AMD EPYC).", "relaxation of the sheet on the film with PET-MAD and D3, 16 runs (161 atoms): 197 to 983 s each on 4 vCPUs (AMD EPYC, Intel Xeon).", "r²SCAN+rVV10 relaxation of the stack in our DFT code, 16 runs (161 atoms): 87 to 239 s each on 16 vCPUs (AMD EPYC, Intel Xeon)."]}